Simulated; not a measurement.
{"film": "amorphous silicon oxycarbide with 9% C and no H", "guest": "Zn", "charge": "0", "method": "Plane-wave PAW DFT in our DFT code, at Γ, in fixed periodic cells with one added atom of the guest. Many starts were proposed by a learned potential, and r²SCAN found every structure here, with a cutoff of 330 eV, coarse grids and a held total spin. Energies are single points at those structures, with a free spin and the program's search for lower electronic states, in r²SCAN, r²SCAN+rVV10 and PBEsol at 570 eV, and in HSE06 and DD-PBE0 at 510 eV. (The cutoffs are smooth, and the program's warnings quote their upper ends, 10% higher.) Another method may prefer another site, spin or path than r²SCAN's. DD-PBE0 is PBE0 with 1/ε∞ of exact exchange, here 0.39. A full shell with a wide gap was tested for a magnetic state only in r²SCAN. There is no spin–orbit coupling, and no thermal or zero-point term. A cell's highest filled and lowest empty Kohn–Sham levels are given where they lie at the guest, shifted for its images, which can put them outside the gap.", "cells": "The film is modelled by 5 periodic cells, with no surface, which were chosen from 12 for a low energy and a wide gap. Each was built from chosen groups, with no dangling bond, by Wooten, Winer and Weaire's bond switching on our own rough springs, at a chosen 2.3 g/cm³, so its chemistry is assumed, and a deposited film has more defects. The learned potential PET-MAD-S 1.6 then relaxed each, with or without a brief anneal, and kept whichever of 50 or more local disturbances lowered it, and r²SCAN+rVV10 relaxed it to zero stress. This record uses 3 of them.", "check_against_measurements": "This film and charge haven't been checked. In the method's main check, which it missed, singly charged ions' barriers in SiO₂ and As₂Se₃ were about a quarter too low. Six looser comparisons were from 56% too low to 31% too high, and four disputed or doubtful measurements were missed by factors of 2 to 9.", "known_errors": "Cells' barriers scatter by a median 21% of their mean. A missed chain leaves a barrier too high, and a missed site too low. Searched twice as hard from another seed, 11 barriers under 2.8 eV moved by a mean of 7% (37% at worst). Higher ones are usually too high: 11 moved by a mean of 12% (39% at worst), mostly downwards. The RPA, at r²SCAN's structures, differed from 113 full shells' barriers by a mean of 4%, and VASP's r²SCAN from 14 barriers by 1%. In cells four times as large, 9 barriers at charge +1 moved by a mean of 1.4%, and 3 other saddles weren't found again. Real films have rarer and deeper traps, and other defects, than a few small cells do.", "film_alone": {"atoms_in_a_cell": {"Si": 42, "C": 10, "O": 64}, "density_g_per_cm3": 2.38, "r²SCAN_permittivity_at_Γ_as_a_median_of_three_cells": {"static": 4.67, "optical": 2.57}, "gap_at_Γ_eV": {"r²SCAN": 5.34, "r²SCAN+rVV10": 5.29, "PBEsol": 4.69, "HSE06": 6.15, "DD-PBE0": 8.11}}, "definitions": "A cell's barrier is the highest top on the lowest chain of hops found that takes the guest from its lowest site to a site at least 10 Å away, and counts from the lowest site. The search, in r²SCAN, pulled the guest from the low sites in many directions, ran elastic bands between some of them, converged the saddles that mattered, and relaxed to both sides of each. The other methods were run only at the first site and r²SCAN's one or two highest tops, so they can miss their own highest. It's that atom's own barrier, with no field and no other defect. The charge is the whole cell's, and the barrier has no correction for its images. The film's strain energy is that of its atoms as they stand, with the guest taken away, over the untouched film. Its lasting change compares the last site with the first, each emptied and relaxed. Two of the film's atoms count as bonded up to 0.33 Å over their covalent radii's sum, unless both are Si, Ge, B or P and they share two or more N, O or C neighbours. A bond is listed as broken or made only if their distance also changes by over 0.5 Å, and a metal's contacts with metals, Si or Ge aren't listed.", "this_charge's_mean_energy_over_the_stablest_at_mid-gap_eV": {"r²SCAN": 0.0, "HSE06": 0.0}, "mean_barrier_eV": {"r²SCAN": 1.61, "r²SCAN+rVV10": 1.59, "PBEsol": 1.35, "HSE06": 1.7, "DD-PBE0": 1.82}, "methods_spread_percent_of_r²SCAN's": 29, "methods_agree_on_the_cells'_order": true, "rates": {"about": "log₁₀ of the rate a second of such a move, from each method's mean barrier, with an assumed prefactor of 10¹³ a second, no field, and the film and the charge unchanged. An error of 0.2 eV is 1.5 powers of ten at 400 °C.", "100 °C": {"r²SCAN": -8.7, "r²SCAN+rVV10": -8.5, "PBEsol": -5.2, "HSE06": -10.0, "DD-PBE0": -11.6, "r²SCAN's_slowest_and_fastest_cells": [-19.1, 9.0]}, "400 °C": {"r²SCAN": 0.9, "r²SCAN+rVV10": 1.1, "PBEsol": 2.9, "HSE06": 0.3, "DD-PBE0": -0.6, "r²SCAN's_slowest_and_fastest_cells": [-4.8, 10.8]}}, "by_cell": {"cell 1": {"search": "137 pulls and 11 bands met 43 sites and 7 converged saddles, in 4,159 force calls, of which the last 3,741 gained little or nothing.", "barrier_eV": {"r²SCAN": 2.38, "r²SCAN+rVV10": 2.31, "PBEsol": 1.97, "HSE06": 2.54, "DD-PBE0": 2.83}, "r²SCAN": {"lowest_site": {"film's_bonds_changed": {"broken": {"Si–O": 1}}, "neighbours_Å": "O 1.83, O 2.28, Si 2.29", "guest's_Bader_charge_e": 0.77, "cell's_moment_μB": 0, "highest_filled_level": {"over_the_film's_valence_edge_eV": 0.89, "share_on_the_guest": 0.27}, "lowest_empty_level": {"over_the_film's_valence_edge_eV": 4.99, "share_on_the_guest": 0.45}, "film's_strain_energy_eV": 4.3, "atoms_within_3.6_Å_of_the_guest_xyz": "O 1.70 0.56 0.38; O -0.86 1.12 -1.80; Si -1.31 -0.46 1.83; O -2.04 2.10 0.21; Si 2.34 0.22 1.81; Si -1.26 2.61 -1.12; O 1.25 0.12 3.05; O 0.13 3.28 -0.62; O -2.87 -0.76 1.55; O -0.86 -1.72 2.80; C -1.39 1.15 2.88; Si -1.69 0.39 -3.03"}, "highest_top": {"distance_from_the_lowest_site_Å": 5.7, "film's_bonds_changed_since_then": {"made": {"Si–O": 1}}, "neighbours_Å": "O 2.12, Si 2.48", "guest's_Bader_charge_e": 0.34, "cell's_moment_μB": 0, "highest_filled_level": {"over_the_film's_valence_edge_eV": 2.12, "share_on_the_guest": 0.46}, "lowest_empty_level": {"over_the_film's_valence_edge_eV": 4.73, "share_on_the_guest": 0.29}, "film's_strain_energy_eV": 1.6, "atoms_within_3.6_Å_of_the_guest_xyz": "O -1.84 1.03 -0.19; Si -0.33 -2.10 1.28; O 0.70 -0.14 -2.58; O 2.59 -0.60 -0.78; O 1.27 -2.34 0.83; Si -2.81 0.09 0.77; O -0.24 -1.20 2.69; Si 2.16 0.28 -2.03; C -2.36 -1.69 0.84; O -2.03 -1.52 -1.84; O 0.91 3.04 0.18; Si 2.67 -1.69 0.39; O 2.13 1.82 -1.63; Si -2.16 2.00 -1.49; O -2.41 0.50 2.29; Si 0.95 2.90 -1.43; C -0.61 2.40 -2.36; Si -0.20 0.90 -3.46"}, "hops": [{"top_eV": 1.29, "neighbours_at_the_top_Å": "O 2.11, Si 2.42", "next_site_eV": 0.43, "neighbours_there_Å": "none (the nearest is O at 3.09)", "guest_moves_Å": 2.4, "film's_largest_move_Å": 1.6}, {"top_eV": 2.38, "neighbours_at_the_top_Å": "O 2.12, Si 2.48", "next_site_eV": 1.43, "neighbours_there_Å": "O 2.04, O 2.06, Si 2.32", "guest_moves_Å": 5.3, "film's_largest_move_Å": 1.2}, {"top_eV": 2.12, "neighbours_at_the_top_Å": "O 2.29, O 2.34, O 2.46", "next_site_eV": 0.45, "neighbours_there_Å": "none (the nearest is O at 3.06)", "guest_moves_Å": 3.8, "film's_largest_move_Å": 1.2}], "film's_bonds_changed_at_the_end": {"made": {"Si–O": 1}}, "lasting_change_in_the_film_eV": 0.0}}, "cell 2": {"search": "183 pulls and 2 bands met 24 sites and 1 converged saddles, in 3,754 force calls, of which the last 3,559 gained little or nothing.", "barrier_eV": {"r²SCAN": 0.3, "r²SCAN+rVV10": 0.3, "PBEsol": 0.21, "HSE06": 0.33, "DD-PBE0": 0.32}, "r²SCAN": {"lowest_site": {"film's_bonds_changed": "none", "neighbours_Å": "none (the nearest is O at 3.50)", "guest's_Bader_charge_e": 0.07, "cell's_moment_μB": 0, "highest_filled_level": {"over_the_film's_valence_edge_eV": 1.49, "share_on_the_guest": 0.86}, "film's_strain_energy_eV": 0.0, "atoms_within_3.6_Å_of_the_guest_xyz": "O -2.03 2.23 -1.78; O -1.68 0.05 3.18"}, "highest_top": {"distance_from_the_lowest_site_Å": 10.3, "film's_bonds_changed_since_then": "none", "neighbours_Å": "none (the nearest is O at 2.84)", "guest's_Bader_charge_e": 0.1, "cell's_moment_μB": 0, "highest_filled_level": {"over_the_film's_valence_edge_eV": 2.07, "share_on_the_guest": 0.79}, "film's_strain_energy_eV": 0.02, "atoms_within_3.6_Å_of_the_guest_xyz": "O 0.24 0.80 2.72; O -0.34 -1.11 -2.74; O -2.12 -2.03 -0.90; O 0.90 2.00 -2.31; O 3.02 0.67 -1.20; Si 1.86 0.71 2.90; Si -1.75 -1.84 -2.48"}, "hops": [{"top_eV": 0.04, "top_is": "a site with next to no barrier beside it", "neighbours_at_the_top_Å": "none (the nearest is O at 3.31)", "next_site_eV": 0.0, "neighbours_there_Å": "none (the nearest is O at 3.63)", "guest_moves_Å": 4.1, "film's_largest_move_Å": 0.0, "lesser_sites_passed": 1}, {"top_eV": 0.3, "neighbours_at_the_top_Å": "none (the nearest is O at 2.84)", "next_site_eV": 0.0, "neighbours_there_Å": "none (the nearest is O at 3.50)", "guest_moves_Å": 8.6, "film's_largest_move_Å": 0.0, "lesser_sites_passed": 1}], "film's_bonds_changed_at_the_end": "none", "lasting_change_in_the_film_eV": 0.0}}, "cell 3": {"search": "26 paths that a learned potential proposed, 144 pulls (5 of them drawing together atoms of the film that had lost a bond) and 16 bands met 62 sites and 30 converged saddles, in 6,748 force calls, until nothing was left to try.", "barrier_eV": {"r²SCAN": 2.15, "r²SCAN+rVV10": 2.15, "PBEsol": 1.86, "HSE06": 2.23, "DD-PBE0": 2.32}, "r²SCAN": {"lowest_site": {"film's_bonds_changed": {"broken": {"Si–C": 2}}, "neighbours_Å": "C 2.03, C 2.10, O 2.14, O 2.32", "guest's_Bader_charge_e": 1.08, "cell's_moment_μB": 0, "highest_filled_level": {"over_the_film's_valence_edge_eV": 1.02, "share_on_the_guest": 0.13}, "lowest_empty_level": {"over_the_film's_valence_edge_eV": 4.6, "share_on_the_guest": 0.02}, "film's_strain_energy_eV": 3.36, "atoms_within_3.6_Å_of_the_guest_xyz": "C 0.35 1.98 0.25; C -2.06 -0.20 -0.37; O 1.71 -0.83 0.98; O -0.55 -2.22 0.40; Si -0.09 1.86 2.03; Si -2.17 -1.89 0.23; Si -0.92 2.65 -0.90; O -1.09 1.65 -2.20; O 0.72 0.66 2.81; Si -2.06 0.31 -2.13; O -1.65 1.34 2.10; Si -2.68 1.10 0.82; Si 2.29 -2.29 0.48; Si 2.04 -0.25 2.59; Si 2.00 2.72 0.11; O 1.92 -2.57 -1.07; O -1.42 -0.88 -3.12"}, "highest_top": {"distance_from_the_lowest_site_Å": 0.7, "film's_bonds_changed_since_then": {"made": {"Si–Si": 1}}, "neighbours_Å": "C 2.06, Si 2.21, O 2.29", "guest's_Bader_charge_e": 0.7, "cell's_moment_μB": 0, "highest_filled_level": {"over_the_film's_valence_edge_eV": 1.94, "share_on_the_guest": 0.19}, "lowest_empty_level": {"over_the_film's_valence_edge_eV": 4.55, "share_on_the_guest": 0.41}, "film's_strain_energy_eV": 3.51, "atoms_within_3.6_Å_of_the_guest_xyz": "C -2.04 0.10 0.26; Si 1.30 0.47 1.72; O -0.49 -1.92 1.16; Si -2.05 0.66 -1.48; O -0.98 1.94 -1.50; C 0.43 2.49 0.99; Si -2.10 -1.57 0.92; O -1.34 -0.53 -2.45; O 2.03 -2.24 -0.25; Si -0.83 3.00 -0.22; O 2.32 -0.71 2.13; Si -2.61 1.43 1.46; O 0.75 0.96 3.17; Si 2.52 -2.09 1.30; Si -0.10 2.31 2.72"}, "hops": [{"top_eV": 2.09, "neighbours_at_the_top_Å": "C 2.02, C 2.06, O 2.43, Si 2.89", "next_site_eV": 1.22, "neighbours_there_Å": "C 2.03, C 2.10, Si 2.32", "guest_moves_Å": 0.4, "film's_largest_move_Å": 1.5}, {"top_eV": 2.15, "neighbours_at_the_top_Å": "C 2.06, Si 2.21, O 2.29", "next_site_eV": 0.79, "neighbours_there_Å": "none (the nearest is O at 3.44)", "guest_moves_Å": 4.0, "film's_largest_move_Å": 2.3}, {"top_eV": 1.31, "neighbours_at_the_top_Å": "none (the nearest is O at 2.56)", "next_site_eV": 1.13, "neighbours_there_Å": "none (the nearest is O at 2.95)", "guest_moves_Å": 7.5, "film's_largest_move_Å": 0.1, "lesser_sites_passed": 2}, {"top_eV": 1.6, "neighbours_at_the_top_Å": "none (the nearest is O at 2.50)", "next_site_eV": 0.82, "neighbours_there_Å": "none (the nearest is O at 3.01)", "guest_moves_Å": 5.8, "film's_largest_move_Å": 0.0}], "film's_bonds_changed_at_the_end": {"made": {"Si–C": 2}}, "lasting_change_in_the_film_eV": -2.81}}}, "doubts": ["Some of these results are doubtful; see the notes after them."], "notes_on_the_results": {"doubts": ["In cell 2 a clearly lower chain also goes 10 Å, but was followed only as far as a shallow site, so the barrier may be too high."]}, "run_times": ["further relaxations at one charge, in r²SCAN at the searches' cutoff, in our DFT code, 3 runs (117 atoms): 882 to 1,331 s each on 8 vCPUs (AMD EPYC, AMD EPYC 9755, Intel Xeon).", "a stretch of the search for hops, in r²SCAN at the searches' cutoff, in our DFT code, 6 runs (117 atoms): 292 to 7,448 s each on 16 vCPUs (AMD EPYC, Intel Xeon, Intel Xeon 6975P-C).", "single points in r²SCAN, with the search for lower states, in our DFT code, 8 runs (116 to 117 atoms): 105 to 391 s each on 8 vCPUs (AMD EPYC, Intel Xeon).", "single points in r²SCAN, then r²SCAN+rVV10, then PBEsol, with the search for lower states, in our DFT code, 7 runs (117 atoms): 50 to 187 s each on 8 vCPUs (AMD EPYC, Intel Xeon).", "single points in HSE06, then DD-PBE0, with the search for lower states, in our DFT code, 2 runs (117 atoms): 122 to 194 s each on 16 vCPUs (AMD EPYC).", "relaxations of the film with the guest taken out, in r²SCAN at the searches' cutoff, in our DFT code, 3 runs (116 atoms): 266 to 672 s each on 4 vCPUs (Intel Xeon).", "single points in HSE06, then DD-PBE0, with the search for lower states, in our DFT code, 5 runs (117 atoms): 15 to 20 s each on one H100.", "searches for saddles and their ends with a learned potential, and not DFT, 2 runs (117 atoms): 491 to 542 s each on one shared H100.", "saddles from proposed paths, in r²SCAN at the searches' cutoff, in our DFT code (117 atoms): 4,857 s on 8 vCPUs (AMD EPYC)."]}